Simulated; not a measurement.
{"formula": "SrPt2Sb2", "space_group": "P4/nmm", "property": "surface energy and work function", "of": {"face": "(0 0 1)", "terminations": ["Sr, with Sb at 1.21 Å beneath it as cut", "Pt, with 2 Sb at 1.31 Å beneath it as cut"]}, "method": {"name": "r²SCAN on a slab", "program": "dft", "known_error": "In our r²SCAN tests, work functions were 0.2 eV too low on average and up to 0.7 (37 faces of 16 crystals), and five elements' mean surface energies within 21% of measurement; compounds' are untested."}, "notes": ["The surface stress is rough: in our test on one face of a metal, it went from 0.8 to 1.9 N/m with the mesh and the thickness.", "The cut breaks 18.0 Sr–Pt (3.63 Å), 18.0 Sr–Sb (3.61 Å) and 4.5 Pt–Sb (2.64 Å) bonds per nm², for the two new faces together.", "The slab's two sides differ, so its energy and stress are their means, and any pair of numbers is in the order of the terminations.", "The slab is bare and stoichiometric. A learned potential (PET-OMat) chose its cut and starting positions, from which r²SCAN relaxed it, with its middle held. A reconstruction may have been missed, and no other thickness was tried.", "The values leave out spin–orbit coupling."], "values": {"mean_surface_energy_J_per_m2": 0.96, "work_function_eV": [2.07, 4.67], "mean_tensile_surface_stress_averaged_over_directions_N_per_m": -0.6, "outer_atoms_move_out_from_slab_middle_A": [{"Sr": -0.34}, {"Pt": -0.23}]}, "structure": {"origin_choice": 2, "cell": {"a": 4.71, "c": 10.55}, "sites": [["Sr", "2c", 0.25, 0.25, 0.2402], ["Pt", "2a", 0.75, 0.25, 0], ["Pt", "2c", 0.25, 0.25, 0.6239], ["Sb", "2b", 0.75, 0.25, 0.5], ["Sb", "2c", 0.25, 0.25, 0.8743]], "relaxed_in": "r²SCAN", "starting_structure": "a calculated one from the Materials Cloud three-dimensional crystals database, as copied in the data set Massive Atomic Diversity", "slab": {"atoms": 10, "thickness_A": 10.5, "surface_cell": {"a": 4.71, "b": 4.71, "gamma": 90.0}}}, "ground_state": {"method": "r²SCAN", "program": "dft", "energy_above_hull_meV_per_atom": 2, "magnetic_order": "none"}, "notes_on_the_results": {"notes": ["Another cut of this face gives 0.99 J/m², as the mean of its two sides."]}, "run_times": {"this_property": ["The learned potential PET-OMat, first guess at the structure, which DFT may not use (10 atoms): 11 s on 4 vCPUs (AMD EPYC).", "The learned potential PET-OMat, screening and relaxations of candidate slabs, 3 runs (at most 112 atoms): from 38 s (1 face) to 4.4 min (13 faces) on 16 vCPUs (Intel Xeon), summing to 6.0 min.", "r²SCAN relaxation in a fixed cell, 4 runs (cell with vacuum): from 17 s (10 atoms, 64 k-points, 4 steps) to 3.3 min (60 atoms, 16 k-points, 5 steps) on 16 vCPUs (AMD EPYC), summing to 5.5 min.", "r²SCAN single point, 7 runs: from 12 s (10 atoms, 1,008 k-points) to 2.8 min (60 atoms, 30 k-points, cell with vacuum) on 16 vCPUs (AMD EPYC), summing to 7.2 min.", "r²SCAN single point (10 atoms, 144 k-points, cell with vacuum): 26 s on 4 vCPUs (AMD EPYC).", "Together these used 5.0 vCPU-hours.", "These runs were for 4 cuts of its faces together."]}}